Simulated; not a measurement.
{"formula": "FeAl(BO3)2", "space_group": "R-3", "property": "refractive index and optical absorption", "method": {"name": "r²SCAN+U by independent particles, moved to HSE06's gap, without excitons, local fields, phonons or spin–orbit coupling", "program": "dft", "known_error": "We have no test on magnets, and in our tests on 54 other crystals with direct gaps over 1.2 eV, it missed the refractive index measured below the gap by 3% on average."}, "notes": ["In a magnet one shift for all transitions is crude, and those within an ion's own shell, which colour many such crystals, are missing.", "The onsets share the error of HSE06's gap. In our tests on 44 magnetic insulators of 3d metals, HSE06 missed the measured gap, mostly an edge of absorption, by 0.7 eV on average, and was usually too wide.", "The remaining notes are on the crystal's structure and ground state.", "In our tests on oxides, the gap in r²SCAN with a U missed measured ones by 0.5 eV on average, and was about as often too wide as too narrow.", "r²SCAN+U can choose the wrong magnetic order, or give one to a crystal that really has none."], "caution": "Some of these results are doubtful; see the notes after them.", "values": {"refractive_index_at_long_wavelengths": 1.87, "electronic_permittivity": 3.5, "refractive_index_at_589_nm": 1.92, "refractive_index_at_589_nm_by_polarisation": {"across c": 1.94, "along c": 1.87}, "birefringence_at_long_wavelengths": 0.064, "birefringence_at_589_nm": 0.066, "abbe_number": 26, "onset_of_direct_absorption_at_1_per_μm_eV": 3.91, "onset_above_band_gap_eV": 0.1, "onset_of_direct_absorption_at_10_per_μm_eV": 4.09, "direct_absorption_at_589_nm_per_μm": 0, "efficiency_of_an_ideal_solar_cell_0.5_μm_thick_by_direct_absorption_percent": 0.1}, "structure": {"cell": {"a": 4.551, "c": 14.162}, "sites": [["Fe", "3a", 0, 0, 0], ["Al", "3b", 0, 0, 0.5], ["B", "6c", 0, 0, 0.2462], ["O", "18f", 0.0141, 0.3093, 0.2468]], "relaxed_in": "r²SCAN+U (U = 2.5 eV on Fe)", "starting_structure": "a calculated one from the Alexandria database"}, "ground_state": {"method": "r²SCAN+U", "program": "dft", "energy_above_hull_meV_per_atom": 5, "magnetic_order": "antiferromagnetic"}, "notes_on_the_results": {"notes": ["Every transition is moved up by 1.10 eV, which makes the least direct gap 3.82 eV, as in HSE06. That is also its band gap, to within 0.02 eV.", "The transition across r²SCAN+U's least direct gap is forbidden or nearly so: its Kane energy 2|p|²/m is under 0.01 eV. No transition at that point up to 3.0 eV higher has a mean Kane energy of 1 eV.", "The polarisations' onsets lie close together: their spread, from where one reaches 1 per μm to where all do, is 0.06 eV.", "Up to 11 eV, the mean ε₂, smoothed, has 5 peaks, of which the lowest in energy and the most prominent are 1.6 at 4.3 eV, 2.0 at 5.1 eV, 1.9 at 6.0 eV and 2.2 at 7.1 eV.", "The order of its spins splits polarisations that the given structure makes alike, so the spread of the onsets is unsure, and the birefringence may owe something to that order."]}, "run_times": {"this_property": ["HSE06 single point with band energies (20 atoms, 48 k-points, bands at 5 k-points, spin-polarised): 33 s on 16 vCPUs (AMD EPYC).", "r²SCAN+U single point with independent-particle optics, 2 runs (20 atoms, 224 k-points, spin-polarised): 19 s (1 k-point for the optics, 38 empty bands) and 32 min (55 empty bands) on 16 vCPUs (AMD EPYC).", "Together these used 8.8 vCPU-hours."]}}